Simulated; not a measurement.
{"formula": "K3PbCd2F9", "space_group": "P-3m1", "property": "Bader charges", "method": {"name": "r²SCAN, with Bader's analysis of the density", "program": "our DFT code", "known_error": "In our tests on over 100 crystals, our DFT code's and VASP's mean charges of an element differed by 0.01 e in the median, and by about 0.3 e at most, in perchlorates, where our DFT code's match a calculation with all the electrons."}, "notes": ["A Bader charge is not an oxidation state: in a salt it's usually smaller, and in an alloy it also counts how the atoms share the space.", "Our own script averages the atoms' charges, and gives any maximum of the density on a bond between two like atoms of a non-metal or metalloid to those atoms.", "The values leave out spin–orbit coupling.", "The remaining notes are on the crystal's structure and ground state.", "Without spin–orbit coupling, the gap in r²SCAN of a halide of Tl or Pb is typically about 10% too narrow.", "With spin–orbit coupling a gap in r²SCAN is usually too narrow, so it needn't be nearer the real one than the gap without."], "structure": {"cell": {"a": 6.235, "c": 8.236}, "sites": [["K", "1a", 0, 0, 0], ["K", "2d", "1/3", "2/3", 0.2591], ["Pb", "1b", 0, 0, 0.5], ["Cd", "2d", "1/3", "2/3", 0.8384], ["F", "3e", 0.5, 0, 0], ["F", "6i", 0.1624, 0.8376, 0.6987]], "relaxed_in": "r²SCAN", "starting_structure": "a calculated one from the Alexandria database"}, "values": {"mean_charges_e": {"K": 0.91, "Pb": 1.6, "Cd": 1.48, "F": -0.81}, "mean_basin_volumes_Å3": {"K": 21.4, "Pb": 22.7, "Cd": 13.9, "F": 17.0}}, "ground_state": {"method": "r²SCAN", "program": "our DFT code", "energy_above_hull_meV_per_atom": 53, "magnetic_order": "none"}, "notes_on_the_results": {"notes": ["The basins leave out 3% of the cell, where the density is under 0.001 electrons per bohr³."]}, "run_times": {"this_property": ["Our DFT code, r²SCAN single point with Bader charges (15 atoms, 144 k-points): 29 s on 4 vCPUs (Intel Xeon)."]}}